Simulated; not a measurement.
{"formula": "Sc3VO7", "space_group": "C222_1", "property": "Seebeck coefficient against doping and temperature", "of": {"carriers": "electrons"}, "method": {"name": "Boltzmann equation at a constant relaxation time, on HSE06's bands with spin–orbit coupling, as our own script fitted them to its levels and r²SCAN's", "program": "The DFT code and BoltzTraP2 26.3.1", "known_error": "In our only tests with gaps over 1 eV in r²SCAN, on three oxides and TiCoSb, whose gaps reach 2.2 eV, it fell short of all 14 measured coefficients, typically by a third."}, "notes": ["BoltzTraP2 interpolated the bands from 98 k-points that symmetry leaves distinct, and misses further points near the edges by about 1 meV.", "Each mass is that of one parabolic band with as many electrons and the same conductivity or Seebeck coefficient.", "The values without an axis are for grains of all orientations side by side.", "While one sign of carrier conducts, the coefficient depends on how the relaxation time changes with energy, and not on its length. The second set of values has scattering in proportion to the density of states, which in doped crystals missed measurements by more, nearly always falling short, and sometimes had the wrong sign.", "Doping only moves the Fermi level in the static crystal's bands, which is crude at 10²¹ per cm³. Phonon drag and polarons are left out, and whether the crystal can be so doped or so heated isn't calculated.", "The remaining notes are on the crystal's structure and ground state.", "The gap in r²SCAN is typically 20 to 30% too narrow, by our tests."], "caution": "Some of these results are doubtful; see the notes after them.", "values": {"net_doping_per_cm3": [1e+18, 1e+19, 1e+20, 1e+21], "seebeck_coefficient_microvolt_per_K": {"300 K": [-610, -413, -228, -89], "600 K": [-721, -523, -328, -151], "900 K": [-775, -577, -380, -191]}, "seebeck_coefficient_with_scattering_by_density_of_states_microvolt_per_K": {"300 K": [-522, -325, -143, -46], "600 K": [-638, -441, -248, -93], "900 K": [-706, -508, -312, -135]}, "seebeck_coefficient_by_axis_microvolt_per_K": {"a": {"300 K": [-574, -377, -190, -49], "600 K": [-668, -470, -275, -97], "900 K": [-725, -526, -330, -146]}, "b": {"300 K": [-604, -407, -222, -72], "600 K": [-696, -498, -302, -115], "900 K": [-739, -541, -343, -150]}, "c": {"300 K": [-619, -422, -237, -97], "600 K": [-734, -536, -340, -162], "900 K": [-786, -588, -391, -201]}}, "conductivity_over_relaxation_time_1e18_per_ohm_m_s": {"300 K": [0.013, 0.13, 1.3, 9.9], "600 K": [0.01, 0.1, 1.0, 8.6], "900 K": [0.0084, 0.084, 0.83, 7.5]}, "conductivity_over_relaxation_time_by_axis_1e18_per_ohm_m_s": {"a": {"300 K": [0.0058, 0.057, 0.51, 2.5], "600 K": [0.0031, 0.031, 0.29, 1.9], "900 K": [0.002, 0.02, 0.19, 1.4]}, "b": {"300 K": [0.0073, 0.073, 0.69, 5.0], "600 K": [0.005, 0.05, 0.48, 3.7], "900 K": [0.0035, 0.035, 0.35, 2.8]}, "c": {"300 K": [0.027, 0.27, 2.6, 22], "600 K": [0.023, 0.23, 2.2, 20], "900 K": [0.02, 0.2, 2.0, 18]}}, "fermi_level_above_the_conduction_band_bottom_eV": {"300 K": [-0.12, -0.06, 0.01, 0.11], "600 K": [-0.3, -0.18, -0.06, 0.09], "900 K": [-0.51, -0.33, -0.15, 0.05]}, "conductivity_mass_in_electron_masses": {"300 K": [2.1, 2.1, 2.2, 2.9], "600 K": [2.8, 2.8, 2.8, 3.3], "900 K": [3.4, 3.4, 3.4, 3.7]}, "seebeck_mass_in_electron_masses": {"300 K": [2.5, 2.5, 2.6, 3.1], "600 K": [2.9, 2.9, 2.9, 3.1], "900 K": [2.9, 3.0, 3.0, 3.0]}, "highest_power_factor_over_relaxation_time_1e10_W_per_m_K2_s": {"300 K": 8.9, "600 K": 20, "900 K": 27}, "doping_at_that_power_factor_per_cm3": {"300 K": 5e+20, "600 K": 9e+20, "900 K": 1e+21}, "seebeck_coefficient_at_that_power_factor_microvolt_per_K": {"300 K": -127, "600 K": -159, "900 K": -191}, "gap_of_these_bands_eV": 2.9}, "structure": {"cell": {"a": 7.125, "b": 9.779, "c": 6.895}, "sites": [["Sc", "4a", 0.0582, 0, 0], ["Sc", "8c", 0.2294, 0.2712, 0.7621], ["V", "4a", 0.5133, 0, 0], ["O", "4b", 0, 0.1265, 0.25], ["O", "4b", 0, 0.5685, 0.25], ["O", "4b", 0, 0.8539, 0.25], ["O", "8c", 0.1711, 0.3713, 0.0558], ["O", "8c", 0.2049, 0.3735, 0.4761]], "relaxed_in": "r²SCAN", "starting_structure": "a guess, made by putting other elements into a known structure and scaling its cell"}, "ground_state": {"method": "r²SCAN", "program": "dft", "energy_above_hull_meV_per_atom": 70, "magnetic_order": "none"}, "notes_on_the_results": {"notes": ["The bands are r²SCAN's, corrected by a fit to HSE06's own levels at 38 k-points. Near the edges the fit misses a point that is left out of it by about 3 meV, on average.", "The bands have a gap of 2.90 eV, against a gap of 1.81 eV in r²SCAN with spin–orbit coupling.", "Within 0.3 eV of their bottom, the conduction bands have minima at Γ (one valley) and at Γ (one valley, 0.21 eV higher).", "The highest power factor is sought among the dopings of 10¹⁷ to 10²¹ per cm³ that give the coefficient the carriers' own sign, and leave the Fermi level within 0.5 eV of the gap. At 900 K it is still rising at one of those limits."]}, "run_times": {"this_property": ["r²SCAN+SOC single point with band energies, 4 runs (22 atoms, 48 k-points): from 23 s (bands at 8 k-points) to 46 s (bands at 48 k-points) on 16 vCPUs (AMD EPYC), summing to 2.4 min.", "Gaussian-process model of a hybrid's correction to the bands, 3 runs: 2 s each on 4 vCPUs (AMD EPYC), summing to 6 s.", "HSE06+SOC single point with band energies, 4 runs (22 atoms, 3×3×3 k-mesh, light settings): from 1.8 min (bands at 9 k-points) to 1.9 min (bands at 6 k-points) on 32 vCPUs (AMD EPYC), summing to 7.5 min.", "BoltzTraP2, band interpolation and Boltzmann transport (22 atoms, 34 bands, 98 irreducible k-points): 10 s on 4 vCPUs (AMD EPYC).", "BoltzTraP2, band interpolation and search for valleys (22 atoms, 34 bands, 98 irreducible k-points): 3 s on 4 vCPUs (AMD EPYC).", "Together these used 4.7 vCPU-hours."]}}